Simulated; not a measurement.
{"formula": "LaBi2O6", "space_group": "P-31m", "property": "Bader charges", "method": {"name": "r²SCAN, with Bader's analysis of the density", "program": "our DFT code", "known_error": "In our tests on over 100 crystals, our DFT code's and VASP's mean charges of an element differed by 0.01 e in the median, and by about 0.3 e at most, in perchlorates, where our DFT code's match a calculation with all the electrons."}, "notes": ["A Bader charge is not an oxidation state: in a salt it's usually smaller, and in an alloy it also counts how the atoms share the space.", "Our own script averages the atoms' charges, and gives any maximum of the density on a bond between two like atoms of a non-metal or metalloid to those atoms.", "Electrons between the atoms, as in an electride, count as an atom's unless the density has a maximum there.", "The values leave out spin–orbit coupling."], "caution": "The crystal's structure or ground state is in some doubt; see the notes after the results.", "values": {"mean_charges_e": {"La": 2.27, "Bi": 2.4, "O": -1.18}, "mean_basin_volumes_Å3": {"La": 20.1, "Bi": 14.2, "O": 16.0}}, "structure": {"cell": {"a": 5.719, "c": 5.094}, "sites": [["La", "1a", 0, 0, 0], ["Bi", "2d", "1/3", "2/3", 0.5], ["O", "6k", 0.3588, 0, 0.2733]], "relaxed_in": "r²SCAN", "starting_structure": "a calculated one from the Alexandria database"}, "ground_state": {"method": "r²SCAN", "program": "our DFT code", "energy_above_hull_meV_per_atom": 111, "magnetic_order": "none"}, "notes_on_the_results": {"notes": ["The remaining notes are on the crystal's structure and ground state.", "By the formula's charges, its Bi has a partly filled s shell, so in the real crystal those ions may split into two valences and open a gap. In our tests BaBiO₃, SrBiO₃ and BiO₂ were metals with one Bi site, but had gaps in lower forms with two."]}, "run_times": {"this_property": ["Our DFT code, r²SCAN single point with Bader charges (9 atoms, 768 k-points): 21 s on 4 vCPUs (AMD EPYC)."]}}